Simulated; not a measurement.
{"formula": "Li3MnF5", "space_group": "P-1", "property": "band gap", "method": {"name": "HSE06, without phonons or spin–orbit coupling", "program": "dft"}, "notes": ["The least direct gap is taken within one spin.", "Excitations within a partly filled d shell can absorb light far below this gap.", "Coordinates of k are in the reciprocal axes of the conventional cell.", "The remaining notes are on the crystal's structure and ground state.", "r²SCAN+U can choose the wrong magnetic order, or give one to a crystal that really has none."], "structure": {"cell": {"a": 5.033, "b": 5.569, "c": 7.713, "alpha": 96.74, "beta": 108.17, "gamma": 111.68}, "sites": [["Li", "2i", 0.0616, 0.4406, 0.7019], ["Li", "2i", 0.3168, 0.5424, 0.0907], ["Li", "2i", 0.3317, 0.9738, 0.7016], ["Mn", "1a", 0, 0, 0], ["Mn", "1h", 0.5, 0.5, 0.5], ["F", "2i", 0.0417, 0.2858, 0.4605], ["F", "2i", 0.1215, 0.7029, 0.9261], ["F", "2i", 0.2513, 0.2516, 0.8613], ["F", "2i", 0.3656, 0.737, 0.329], ["F", "2i", 0.4452, 0.2548, 0.2394]], "relaxed_in": "r²SCAN+U (U = 1.7 eV on Mn)", "starting_structure": "a calculated one from the Alexandria database"}, "values": {"band_gap_eV": 5.76, "gap_type": "indirect", "valence_top_at": "zone-boundary point k = (0, 0.5, 0)", "conduction_bottom_at": "Γ", "least_direct_gap_eV": 5.8, "least_direct_gap_at": "Γ", "sizes_of_the_largest_moments_within_atomic_spheres_μB": {"Mn": 4.22}}, "ground_state": {"method": "r²SCAN+U", "program": "dft", "energy_above_hull_meV_per_atom": 59, "band_gap_eV": 4.61, "magnetic_order": "ferrimagnetic"}, "notes_on_the_results": {"notes": ["Both edges belong to the spin of the negative moments.", "The remaining notes are on the crystal's structure and ground state.", "Its opposed Mn moments are equal, as in an antiferromagnet, and it counts as ferrimagnetic only because no symmetry relates their sites."], "on_the_method": {"known_error": "We have no test on such salts of divalent manganese, and in our tests on ten ionic halides without moments, to which it gave 4 to 6 eV, HSE06 was 1.1 to 2.6 eV narrower than the measured band gap."}}, "run_times": {"this_property": ["HSE06 single point with band energies (18 atoms, 40 k-points, bands at 4 k-points, spin-polarised): 32 s on 16 vCPUs (Intel Xeon)."]}}